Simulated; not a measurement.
{"material": "amorphous Ge₄₅As₁₇Se₃₈", "nominal_atomic_percent": {"As": 17.0, "Ge": 45.0, "Se": 38.0}, "how_its_cells_were_made": "A learned potential (a NEP) cooled 6 melts of about 100 atoms (starting temperature 1200 K) at 0.7 K/ps, under 0.3 GPa, and another, PET-MAD, annealed them. VASP, in r²SCAN+rVV10 without spin, then relaxed each glass's atoms and volume at 0 K. The melts were cooled under a load, which was chosen to bring six trial glasses near their measured densities. So fast a quench leaves more disorder than a real glass has, and the composition may really crystallise or unmix.", "cell": "Number 4 of 6. One cell's values scatter about the glass's.", "atoms_in_the_cell": {"As": 18, "Ge": 46, "Se": 39}, "structure": {"method": "A learned potential's quench, last relaxed in r²SCAN+rVV10 by our DFT code.", "cubic_cell_side_angstrom": 13.86, "positions_angstrom": {"As": [[3.44, 3.79, 2.88], [13.28, 5.13, 3.07], [3.44, 6.13, 3.77], [5.84, 3.89, 2.21], [3.45, 8.9, 1.13], [9.62, 3.57, 4.87], [3.85, 12.54, 2.39], [7.73, 7.42, 9.04], [13.35, 6.63, 5.06], [1.48, 10.12, 11.44], [10.68, 0.56, 7.19], [12.67, 12.34, 9.71], [4.66, 0.27, 4.11], [4.77, 0.56, 13.78], [6.56, 4.79, 6.05], [9.76, 7.02, 7.68], [6.98, 3.45, 9.91], [2.01, 7.09, 1.99]], "Ge": [[6.57, 8.53, 12.83], [6.41, 2.08, 12.39], [4.39, 11.56, 9.26], [8.13, 5.51, 10.54], [11.31, 6.49, 2.28], [7.08, 8.64, 5.71], [8.74, 2.32, 1.95], [9.35, 13.07, 8.75], [11.87, 10.24, 12.89], [1.21, 0.98, 11.37], [2.21, 7.17, 7.65], [9.57, 10.57, 9.16], [7.52, 3.09, 7.54], [5.82, 4.24, 13.53], [0.42, 9.98, 0.09], [13.77, 8.79, 9.87], [6.92, 10.08, 1.54], [5.88, 6.2, 7.94], [9.99, 8.64, 13.29], [3.94, 9.97, 11.11], [7.08, 12.36, 12.11], [9.96, 2.96, 7.24], [10.52, 8.53, 3.67], [10.51, 12.65, 5.5], [3.81, 10.25, 3.22], [5.51, 1.41, 2.06], [1.13, 12.38, 10.5], [13.77, 11.52, 4.38], [2.5, 3.89, 0.52], [1.36, 12.73, 2.57], [9.31, 9.44, 6.9], [11.59, 13.59, 11.52], [6.9, 13.34, 8.29], [11.77, 10.16, 10.41], [12.97, 0.83, 8.28], [10.67, 4.02, 13.78], [1.73, 5.81, 5.62], [0.43, 3.06, 8.02], [11.3, 3.45, 9.53], [8.79, 5.76, 5.73], [0.66, 8.29, 3.63], [0.02, 6.37, 10.57], [11.84, 3.29, 3.83], [7.25, 0.49, 4.35], [0.48, 6.65, 13.19], [13.16, 1.19, 4.42]], "Se": [[7.44, 6.01, 12.82], [9.38, 5.23, 1.7], [9.46, 0.58, 10.68], [11.46, 10.67, 6.45], [4.95, 11.09, 12.95], [5.8, 11.44, 7.35], [12.95, 9.79, 2.63], [2.1, 2.48, 9.77], [2.29, 6.22, 9.81], [10.84, 12.36, 13.38], [4.87, 7.83, 11.2], [12.95, 5.1, 8.53], [2.18, 9.67, 4.91], [8.25, 12.17, 5.15], [12.88, 1.67, 12.08], [5.63, 7.81, 1.33], [11.75, 13.18, 3.53], [0.61, 8.95, 7.61], [0.25, 4.28, 13.75], [4.42, 8.03, 7.35], [8.78, 2.28, 13.3], [3.74, 5.27, 12.96], [5.53, 13.46, 10.34], [9.45, 9.72, 1.73], [7.79, 10.39, 10.75], [0.93, 1.24, 2.73], [1.87, 3.5, 6.08], [8.18, 7.25, 3.96], [4.95, 4.59, 9.5], [7.52, 13.85, 1.81], [0.39, 0.14, 6.27], [6.01, 1.31, 7.08], [10.45, 5.39, 10.84], [6.14, 10.28, 4.0], [11.3, 2.15, 1.75], [0.74, 12.38, 0.28], [11.88, 6.91, 13.78], [2.53, 1.52, 13.63], [2.36, 12.47, 8.45]]}}, "density": {"method": "The volume that VASP's r²SCAN+rVV10 gave after the learned potential's quench.", "known_error": "It was about 4% under the measured density in 32 chalcogenide glasses and films.", "g_per_cm3": 4.85}, "thermal_conductivity": {"method": "Calculated by the harmonic theory of Allen and Feldman, in r²SCAN+rVV10 without spin, by our plane-wave PAW DFT code. That relaxed the cell's atoms again at its volume, to 0.003 eV/Å, and found its force constants by perturbation theory, at 300 eV and Γ. They were interpolated to 4×4×4 wavevectors. The long-ranged forces of the Born charges are left out in this cell, where the filled and empty levels at that k-point, which may be a defect's, lie within 0.5 eV, and the levels there are smeared by 0.05 eV. A mode's diffusivity sums its couplings to the others by the heat flux, and we gave that sum's delta function a Gaussian's standard deviation of 0.44 meV, which is four spacings of the lower half of the modes. The modes have Bose–Einstein statistics, and the structure is frozen at every temperature. Anharmonicity, the long free paths of sound waves, any electrons' heat and a film's interfaces are left out.", "known_error": "It usually reads low, and it failed its check on changes. For about 35 chalcogenide glasses and films at room temperature, it gave a median of about 0.75 of the measured value, and 0.6 to 1.15 for eight in ten. Most bulk selenides read about 0.7, as did Ge₂Sb₂Te₅, the best-measured film, while one laboratory's films and two Te-rich glasses mostly read high. It followed the changes among bulk Ge–Ga–Se glasses, but among like tellurides it did worse than assuming none. Other temperatures are unchecked, and many such glasses soften or crystallise below 600 K.", "at_300_k_w_per_m_k": 0.219, "along_x_y_and_z_at_300_k_w_per_m_k": [0.225, 0.223, 0.209], "by_temperature_w_per_m_k": {"100 K": 0.194, "150 K": 0.208, "200 K": 0.214, "250 K": 0.217, "300 K": 0.219, "400 K": 0.221, "500 K": 0.222, "600 K": 0.222}}, "run_times": ["r²SCAN+rVV10 relaxation, perturbation theory and Allen–Feldman sums in our DFT code (103 atoms): 892 s on 16 vCPUs (AMD EPYC)."]}